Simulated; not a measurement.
{"material": "amorphous Ge₂₆P₁₄Si₇Te₅₃", "family": "selector and phase-change alloys", "design": {"base": "Te", "second": "Ge", "second_percent": 26, "third": "Si", "third_percent": 7, "fourth": "P", "fourth_percent": 14}, "nominal_atomic_percent": {"Ge": 26.0, "P": 14.0, "Si": 7.0, "Te": 53.0}, "method": "One cell of this glass, which learned potentials quenched from the melt and DFT then relaxed. One cell's values scatter about the glass's. The melts were cooled under a load, which was chosen to bring six trial glasses near their measured densities. So fast a quench leaves more disorder than a real glass has, and the composition may really crystallise or unmix. VASP then calculated the cells in r²SCAN+rVV10 at one k-point, without spin. A cell counts as relaxed if no force is over 0.15 eV/Å. A learned potential proposes how the ions follow a strain or a field, and directions in which it slides are pinned. That can leave one cell's modulus a fifth too high. The moduli are Voigt's averages, an upper bound. Neighbours are counted within 0.4 Å of the sum of their covalent radii but not across four-membered rings, and their means are over the atoms. The mean bond length averages each kind of bond's median. The formation energy is from the elements' crystals and molecules, whose runs had their own cutoff and k-meshes, with no correction. The electrons' responses are plain r²SCAN's. The spectrum is of independent electrons on a finer mesh, with the empty bands raised by HSE06's shift. Tauc's line is fitted where α is 100,000 to 400,000 per cm. The index is at 1550 nm, from that spectrum alone. The index leaves out the defects' absorption, below the Tauc gap or under 0.25 eV in r²SCAN. A nearly gapless cell's index can be a fifth from the others'.", "check_against_measurements": {"summary": "Against measurements on chalcogenide films and glasses, this method's mean error, and its root-mean-square error in a change, were: density 3% low and 4% (32 cases, and 1 with no value); Young's modulus 14% low and 20% (32 cases); index 7% high and 11% (18 cases); dielectric constant κ 4% high and 24% (8 cases, and 2 with no value); Tauc gap 22% low and 29% (27 cases). Over amorphous materials of all sorts, they were 1% high and 2% for 50 bond lengths, and 1% high and 13% for 53 coordination numbers. Between like materials the Tauc gap did no better than predicting no change. There were too few cases to judge dielectric constant κ. No formation energy or thermal conductivity was compared.", "properties": {"density": {"bar": "met", "least_change_taken_as_resolved": "10%"}, "Young's modulus": {"bar": "missed, with an error in a change of 20%, against a bar of 13% and 44% for predicting no change", "least_change_taken_as_resolved": "22%"}, "refractive index": {"bar": "missed, with an error in a change of 11%, against a bar of 3.5% and 22% for predicting no change", "least_change_taken_as_resolved": "13%"}, "mean bond length": {"bar": "missed, with an error in a change of 2.7% among films, against a bar of 2% and 22% for predicting no change", "least_change_taken_as_resolved": "4%"}, "mean coordination number": {"bar": "missed, with an error in a change of 13% (15% among films), against a bar of 10% and 69% for predicting no change", "least_change_taken_as_resolved": "17%"}}, "failed": {"Tauc gap, between like materials": "an error in a change of 29%, against a bar of 9% and 24% for predicting no change"}}, "atoms_in_the_cell": {"Ge": 26, "P": 14, "Si": 7, "Te": 53}, "density_g_per_cm3": 5.008, "youngs_modulus_gpa": 25.692, "mean_coordination": 2.8, "mean_bond_length_angstrom": 2.584, "formation_energy_ev_per_atom": 0.049, "static_dielectric_constant": 25.255, "refractive_index": 4.45, "tauc_gap_ev": 0.462, "bulk_modulus_gpa": 19.387, "shear_modulus_gpa": 10.043, "electronic_dielectric_constant": 15.622, "hse06_gap_between_levels_at_gamma_ev": 0.672, "failures": [], "structure_from_the_learned_potential": {"cubic_cell_side_angstrom": 14.559, "positions_angstrom": {"Ge": [[7.298, 7.431, 12.893], [6.564, 11.216, 13.759], [2.558, 12.353, 0.721], [11.509, 3.423, 14.341], [3.694, 5.14, 0.245], [5.095, 0.595, 14.548], [12.76, 8.68, 10.579], [3.638, 3.091, 11.788], [5.634, 13.948, 5.13], [8.726, 1.077, 1.044], [5.971, 3.38, 6.777], [0.687, 4.798, 6.129], [7.01, 3.511, 12.888], [9.142, 0.354, 6.823], [0.273, 7.733, 9.679], [10.937, 4.52, 8.646], [11.981, 7.294, 2.672], [13.091, 2.021, 6.976], [14.481, 7.086, 13.524], [12.113, 0.268, 10.271], [11.858, 1.388, 3.001], [2.772, 9.422, 12.964], [0.067, 4.545, 1.787], [1.488, 0.527, 9.766], [9.01, 13.315, 12.024], [9.547, 13.136, 3.846]], "P": [[6.839, 8.209, 5.542], [10.132, 7.251, 7.052], [0.422, 11.118, 6.753], [14.168, 11.857, 4.8], [8.987, 10.671, 7.209], [0.407, 8.877, 3.853], [5.42, 11.084, 7.841], [4.782, 9.733, 14.407], [13.069, 9.828, 4.571], [9.707, 10.355, 9.266], [7.193, 8.218, 9.392], [4.22, 11.151, 5.969], [1.174, 10.947, 3.479], [10.301, 9.271, 6.074]], "Si": [[8.725, 8.967, 4.493], [6.982, 6.188, 8.472], [2.372, 12.312, 6.786], [9.462, 8.135, 9.073], [7.046, 9.489, 7.427], [1.098, 9.09, 5.996], [8.037, 6.525, 6.448]], "Te": [[13.303, 13.277, 12.012], [0.65, 0.692, 12.261], [3.966, 10.571, 2.059], [10.509, 11.359, 12.954], [8.65, 9.619, 14.26], [13.818, 14.376, 8.251], [1.724, 9.9, 9.696], [12.072, 2.924, 10.67], [11.123, 13.213, 5.881], [2.875, 2.726, 9.311], [10.843, 13.736, 1.666], [0.11, 11.632, 1.308], [9.484, 1.199, 12.94], [7.082, 2.127, 8.81], [4.949, 5.331, 12.141], [8.633, 5.403, 13.96], [9.274, 7.07, 2.919], [3.079, 13.084, 9.122], [2.97, 0.246, 1.417], [7.947, 0.659, 4.232], [6.705, 12.184, 11.374], [13.944, 3.883, 8.613], [14.208, 7.326, 7.103], [7.821, 11.161, 3.588], [11.902, 10.019, 2.388], [3.567, 8.69, 6.134], [12.167, 6.219, 0.016], [6.771, 13.268, 0.811], [10.61, 2.73, 6.503], [13.594, 2.034, 0.969], [0.149, 2.085, 4.914], [0.787, 5.782, 11.362], [6.068, 7.772, 0.73], [1.95, 14.053, 5.053], [6.158, 2.783, 0.862], [4.695, 5.382, 7.975], [1.842, 3.487, 13.62], [4.909, 0.817, 11.962], [12.172, 10.579, 8.901], [13.663, 9.506, 12.9], [4.096, 8.909, 10.642], [10.689, 7.092, 11.03], [2.436, 3.552, 2.723], [10.085, 3.312, 2.079], [1.811, 7.183, 0.726], [9.882, 13.76, 9.547], [4.325, 1.715, 5.693], [2.821, 5.439, 4.665], [13.296, 4.597, 4.264], [8.256, 4.426, 9.873], [7.746, 4.421, 5.11], [3.025, 12.104, 12.784], [6.731, 13.282, 7.579]]}}, "structure_relaxed_by_dft": {"cubic_cell_side_angstrom": 14.546, "positions_angstrom": {"Ge": [[7.343, 7.511, 12.769], [6.433, 11.22, 13.677], [2.607, 12.325, 0.852], [11.558, 3.324, 14.261], [3.68, 5.104, 0.265], [5.099, 0.605, 14.475], [12.686, 8.778, 10.649], [3.588, 3.122, 11.702], [5.667, 13.913, 5.042], [8.642, 1.057, 0.957], [6.044, 3.333, 6.661], [0.655, 4.835, 6.085], [6.885, 3.58, 12.807], [9.101, 0.369, 6.758], [0.273, 7.881, 9.837], [10.996, 4.561, 8.7], [11.974, 7.193, 2.739], [13.205, 2.033, 6.949], [14.417, 7.173, 13.617], [12.026, 0.396, 10.321], [11.826, 1.369, 2.991], [2.752, 9.345, 13.033], [0.074, 4.599, 1.669], [1.491, 0.497, 9.765], [8.912, 13.328, 11.916], [9.527, 13.122, 3.805]], "P": [[6.832, 8.15, 5.474], [10.139, 7.221, 6.971], [0.461, 11.107, 6.873], [14.148, 11.748, 4.906], [8.984, 10.643, 7.113], [0.47, 8.828, 4.015], [5.438, 11.045, 7.789], [4.752, 9.648, 14.45], [13.104, 9.698, 4.718], [9.69, 10.359, 9.173], [7.23, 8.191, 9.301], [4.218, 11.046, 5.947], [1.241, 10.912, 3.645], [10.264, 9.236, 5.998]], "Si": [[8.698, 8.929, 4.418], [7.008, 6.134, 8.448], [2.409, 12.268, 6.768], [9.477, 8.131, 8.984], [7.053, 9.458, 7.341], [1.123, 9.071, 6.164], [8.033, 6.489, 6.397]], "Te": [[13.038, 13.432, 12.174], [0.648, 0.646, 12.272], [4.072, 10.487, 2.126], [10.436, 11.38, 12.846], [8.596, 9.648, 14.247], [13.778, 14.378, 8.325], [1.746, 10.049, 9.767], [12.058, 2.986, 10.815], [11.156, 13.222, 5.814], [2.874, 2.696, 9.204], [10.81, 13.736, 1.603], [0.198, 11.567, 1.472], [9.194, 1.268, 12.812], [7.256, 2.053, 8.635], [4.837, 5.392, 12.1], [8.66, 5.4, 13.749], [9.266, 7.075, 2.784], [3.125, 13.085, 9.088], [3.03, 0.259, 1.459], [7.933, 0.705, 4.206], [6.656, 12.16, 11.246], [13.984, 3.949, 8.538], [14.255, 7.295, 7.282], [7.784, 11.15, 3.553], [11.961, 9.903, 2.489], [3.564, 8.626, 6.41], [12.157, 6.142, 0.085], [6.723, 13.221, 0.802], [10.715, 2.688, 6.581], [13.581, 1.936, 0.94], [0.236, 2.159, 4.84], [0.767, 5.901, 11.458], [6.113, 7.682, 0.666], [1.953, 13.97, 5.003], [6.09, 2.833, 0.83], [4.73, 5.269, 7.947], [1.836, 3.394, 13.607], [4.944, 0.889, 11.856], [12.16, 10.582, 8.849], [13.429, 9.551, 13.053], [4.114, 9.021, 10.702], [10.673, 7.094, 10.979], [2.438, 3.598, 2.746], [10.049, 3.267, 1.971], [1.693, 7.095, 0.926], [9.893, 13.751, 9.488], [4.326, 1.65, 5.66], [2.842, 5.532, 4.638], [13.271, 4.669, 4.173], [8.244, 4.435, 9.914], [7.769, 4.433, 4.989], [3.055, 12.043, 12.895], [6.757, 13.244, 7.544]]}}, "run_times": ["melt and quench on a learned NEP in LAMMPS, and an anneal on PET-MAD-S 1.6, 6 runs (100 atoms): 821 to 854 s each on 4 vCPUs (AMD EPYC).", "r²SCAN+rVV10 relaxation in VASP, 6 runs (100 atoms): 375 to 1,421 s each on 16 vCPUs (AMD EPYC, Intel Xeon).", "r²SCAN response to a field in VASP, 4 runs (100 atoms): 1,414 to 5,012 s each on 16 vCPUs (AMD EPYC, Intel Xeon).", "r²SCAN+rVV10 force constants in VASP, 4 runs (100 atoms): 513 to 748 s each on 16 vCPUs (AMD EPYC, Intel Xeon).", "r²SCAN+rVV10 elastic constants in VASP, 6 runs (100 atoms): 1,101 to 2,002 s each on 16 vCPUs (AMD EPYC, Intel Xeon).", "HSE06 levels in VASP, 4 runs (100 atoms): 143 to 168 s each on 16 vCPUs (AMD EPYC).", "r²SCAN optical spectrum in VASP, 4 runs (100 atoms): 485 to 757 s each on 16 vCPUs (AMD EPYC, Intel Xeon)."]}